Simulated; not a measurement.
{"series": "β-hydride elimination, as the crystal changes (reaction: C(CH₃)₃* → H* + CH₂C(CH₃)₂(g); face: (111)A-2×2; cover of the other sites: none; site: two bonded surface atoms; other atom's group: nothing)", "what_changes": "the crystal", "about": "These values are gathered from the members' own records, and the series may have further members that aren't given here. A pair of members is compared in the methods that have both. The methods disagree on it if two put it in opposite orders, each by more than any stated margin, and it's otherwise too close to tell if one is within that margin. Signs are counted likewise. A percentage is null where the mean size is within the margin. Agreement between methods doesn't show that they're right.", "quantities": [{"quantity": "the largest rise on the whole way from the reactants to the products, any desorption included, in eV", "methods_and_checks": ["Plane-wave PAW DFT on slabs in the DFT code, with no zero-point terms. A learned potential proposed the structures, r²SCAN+rVV10 converged them, and any other method is a single point on those. Too few measurements were found to check this sort of step. Against 2 barriers to ethylene's leaving from ethyl groups on Si(001), with and without Ge, with zero-point terms added and the lowest of our mechanisms for each, r²SCAN+rVV10 was off by 0.06 eV on average (3% of their mean size), and too high in 1. On the same structures the error was 0.17 eV (9%) in HSE06-D3(BJ), 0.16 eV (8%) in rev-vdW-DF2, 0.59 eV (31%) in RPBE. Both references rest on desorption peaks with an assumed prefactor, and are uncertain by about 15%. RPBE has no dispersion term, so can put a state that dispersion binds, as it does a large adsorbed molecule, far too high. The methods' agreement is therefore also counted without it."], "members": [{"member": "GaAs, at two bonded surface atoms (Ga–C(CH₃)₃ and bare As)", "r²SCAN+rVV10": 1.93, "HSE06-D3(BJ)": 1.83, "rev-vdW-DF2": 2.1, "RPBE": 2.17}, {"member": "InP, at two bonded surface atoms (In–C(CH₃)₃ and bare P)", "note": "Its own record lists a doubt. One of its bonds parts where no saddle was located, so its value may be too low.", "r²SCAN+rVV10": 1.48, "HSE06-D3(BJ)": 1.6, "rev-vdW-DF2": 1.28, "RPBE": 1.24}], "agreement": {"margin": 0.03, "all methods but RPBE": {"on_each_member's_sign": {"agree": 2, "disagree": 0}, "on_each_pair's_order": {"agree": 1, "disagree": 0}}, "all methods": {"on_each_member's_sign": {"agree": 2, "disagree": 0}, "on_each_pair's_order": {"agree": 1, "disagree": 0}}, "HSE06-D3(BJ) against r²SCAN+rVV10": {"on_each_member's_sign": {"agree": 2, "disagree": 0}, "on_each_pair's_order": {"agree": 1, "disagree": 0}, "mean_difference": 0.01, "mean_absolute_difference_as_percent_of_the_mean_size": 6.5, "mean_absolute_difference_in_changes_between_members_as_percent_of_their_mean_size": 48.9}, "rev-vdW-DF2 against r²SCAN+rVV10": {"on_each_member's_sign": {"agree": 2, "disagree": 0}, "on_each_pair's_order": {"agree": 1, "disagree": 0}, "mean_difference": -0.015, "mean_absolute_difference_as_percent_of_the_mean_size": 10.9, "mean_absolute_difference_in_changes_between_members_as_percent_of_their_mean_size": 82.2}, "RPBE against r²SCAN+rVV10": {"on_each_member's_sign": {"agree": 2, "disagree": 0}, "on_each_pair's_order": {"agree": 1, "disagree": 0}, "mean_difference": 0.0, "mean_absolute_difference_as_percent_of_the_mean_size": 14.1, "mean_absolute_difference_in_changes_between_members_as_percent_of_their_mean_size": 106.7}}}, {"quantity": "the reaction energy, in eV", "methods_and_checks": ["Plane-wave PAW DFT on slabs in the DFT code, with no zero-point terms. A learned potential proposed the structures, r²SCAN+rVV10 converged them, and any other method is a single point on those. Too few measurements were found to check this sort of step. Against 2 barriers to ethylene's leaving from ethyl groups on Si(001), with and without Ge, with zero-point terms added and the lowest of our mechanisms for each, r²SCAN+rVV10 was off by 0.06 eV on average (3% of their mean size), and too high in 1. On the same structures the error was 0.17 eV (9%) in HSE06-D3(BJ), 0.16 eV (8%) in rev-vdW-DF2, 0.59 eV (31%) in RPBE. Both references rest on desorption peaks with an assumed prefactor, and are uncertain by about 15%. RPBE has no dispersion term, so can put a state that dispersion binds, as it does a large adsorbed molecule, far too high. The methods' agreement is therefore also counted without it."], "members": [{"member": "GaAs, at two bonded surface atoms (Ga–C(CH₃)₃ and bare As)", "r²SCAN+rVV10": 1.38, "HSE06-D3(BJ)": 1.49, "rev-vdW-DF2": 1.26, "RPBE": 0.54}, {"member": "InP, at two bonded surface atoms (In–C(CH₃)₃ and bare P)", "note": "Its own record lists a doubt. The program warned of one of its states in RPBE.", "r²SCAN+rVV10": 0.78, "HSE06-D3(BJ)": 0.69, "rev-vdW-DF2": 0.76, "RPBE": 0.13}], "agreement": {"margin": 0.03, "all methods but RPBE": {"on_each_member's_sign": {"agree": 2, "disagree": 0}, "on_each_pair's_order": {"agree": 1, "disagree": 0}}, "all methods": {"on_each_member's_sign": {"agree": 2, "disagree": 0}, "on_each_pair's_order": {"agree": 1, "disagree": 0}}, "HSE06-D3(BJ) against r²SCAN+rVV10": {"on_each_member's_sign": {"agree": 2, "disagree": 0}, "on_each_pair's_order": {"agree": 1, "disagree": 0}, "mean_difference": 0.01, "mean_absolute_difference_as_percent_of_the_mean_size": 9.3, "mean_absolute_difference_in_changes_between_members_as_percent_of_their_mean_size": 33.3}, "rev-vdW-DF2 against r²SCAN+rVV10": {"on_each_member's_sign": {"agree": 2, "disagree": 0}, "on_each_pair's_order": {"agree": 1, "disagree": 0}, "mean_difference": -0.07, "mean_absolute_difference_as_percent_of_the_mean_size": 6.5, "mean_absolute_difference_in_changes_between_members_as_percent_of_their_mean_size": 16.7}, "RPBE against r²SCAN+rVV10": {"on_each_member's_sign": {"agree": 2, "disagree": 0}, "on_each_pair's_order": {"agree": 1, "disagree": 0}, "mean_difference": -0.745, "mean_absolute_difference_as_percent_of_the_mean_size": 69.0, "mean_absolute_difference_in_changes_between_members_as_percent_of_their_mean_size": 31.7}}}]}